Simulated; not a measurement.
{"formula": "Ba3GaS4Br", "space_group": "Pnma", "property": "surface energy and band edges", "of": {"face": "(1 0 0)", "terminations": ["Ga, with 2 S at 0.42 Å beneath it as cut", "2 Ba, with S at 0.61 Å beneath it as cut"]}, "method": {"name": "r²SCAN+rVV10 on a slab", "program": "dft"}, "notes": ["The cut breaks 13.5 Ba–S (3.02 to 3.62 Å), 2.5 Ba–Br (3.27 to 3.65 Å) and 1.2 Ga–S (2.27 Å) bonds per nm², for the two new faces together.", "The slab's two sides differ, so its energy and stress are their means, and any pair of numbers is in the order of the terminations.", "The slab is bare and stoichiometric. A learned potential (PET-OMat) chose its cut.", "The remaining notes are on the crystal's structure and ground state.", "The gap in r²SCAN+rVV10 is typically 20 to 30% too narrow, by our tests."], "caution": "Some of these results are doubtful; see the notes after them.", "values": {"mean_surface_energy_J_per_m2": null, "ionisation_energy_eV": null, "electron_affinity_eV": null}, "structure": {"cell": {"a": 12.38, "b": 9.638, "c": 8.455}, "sites": [["Ba", "4c", 0.0244, 0.25, 0.0845], ["Ba", "8d", 0.164, 0.0198, 0.5864], ["Ga", "4c", 0.3936, 0.25, 0.8093], ["S", "4c", 0.2136, 0.25, 0.8593], ["S", "4c", 0.4925, 0.25, 0.0355], ["S", "8d", 0.0724, 0.549, 0.1869], ["Br", "4c", 0.267, 0.25, 0.3293]], "relaxed_in": "r²SCAN+rVV10", "starting_structure": "a measured one from the Crystallography Open Database", "slab": {"atoms": 72, "thickness_A": 24.8, "surface_cell": {"a": 8.45, "b": 9.64, "gamma": 90.0}}}, "ground_state": {"method": "r²SCAN+rVV10", "program": "dft", "energy_above_hull_meV_per_atom": 0, "magnetic_order": "none"}, "notes_on_the_results": {"notes": ["As cut, the slab has an electric field inside, from a polar cut or from charge that passes between its sides, and it wasn't relaxed. Another termination of this face needn't have one. Such a field tilts a slab's levels, and makes its energy depend on its thickness. So its figures are unreliable, and none is given as a value."], "on_the_method": {"known_error": "None applies, since it gives no value."}}, "run_times": {"this_property": ["The learned potential PET-OMat, first guess at the structure, which DFT may not use (36 atoms): 8 s on 4 vCPUs (AMD EPYC).", "The learned potential PET-OMat, screening and relaxations of candidate slabs, 4 runs: from 76 s (at most 128 atoms, 1 face) to 8.5 min (at most 128 atoms, 12 faces) on 16 vCPUs (AMD EPYC), summing to 15 min.", "r²SCAN+rVV10 relaxation in a fixed cell, 6 runs (4 k-points, cell with vacuum): from 38 s (72 atoms, 4 steps) to 3.5 min (72 atoms, 5 steps) on 16 vCPUs, summing to 8.0 min.", "r²SCAN+rVV10 single point, 14 runs: from 9 s (36 atoms, 18 k-points) to 2.5 min (72 atoms, 42 k-points, cell with vacuum) on 16 vCPUs, summing to 10 min.", "r²SCAN+rVV10 single point (36 atoms, 4 k-points, cell with vacuum): 54 s on 4 vCPUs (Intel Xeon).", "r²SCAN+rVV10 single point with band energies, 3 runs (cell with vacuum): from 88 s (72 atoms, 9 k-points, bands at 14 k-points) to 3.6 min (108 atoms, 4 k-points, bands at 12 k-points) on 16 vCPUs, summing to 8.1 min.", "r²SCAN+rVV10 single point with band energies (36 atoms, 8 k-points, bands at 1 k-point): 30 s on 4 vCPUs (Intel Xeon).", "HSE06 single point with band energies (36 atoms, 4 k-points, bands at 1 k-point): 37 s on 32 vCPUs (Intel Xeon).", "HSE06 single point, 3 runs (cell with vacuum): from 49 s (72 atoms, 1 k-point) to 1.7 min (72 atoms, 2 k-points) on 16 vCPUs (AMD EPYC), summing to 3.4 min.", "Together these used 12 vCPU-hours.", "These runs were for 4 cuts of its faces together."]}}